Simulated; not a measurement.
{"material": "amorphous Ta₉₃Hf₇ oxide", "family": "amorphous high-κ oxides", "design": {"base": "Ta", "second": "Hf", "second_percent": 7, "third": null, "third_percent": 0, "fourth": null, "fourth_percent": 0, "nitrogen": 0}, "nominal_atomic_percent": {"Hf": 2.02, "O": 71.14, "Ta": 26.84}, "method": "One cell of this glass, which learned potentials quenched from the melt and DFT then relaxed. One cell's values scatter about the glass's. Springs kept the hot anions from pairing. So fast a quench leaves more disorder than a real glass has, and the composition may really crystallise or unmix. VASP then calculated the cells in r²SCAN+rVV10 at one k-point, without spin. A cell counts as relaxed if no force is over 0.15 eV/Å. A learned potential proposes how the ions follow a strain or a field, and directions in which it slides are pinned. That can leave one cell's modulus a fifth too high. The moduli are Voigt's averages, an upper bound. Neighbours are counted within 1.32 times the cation's usual distance to its three nearest anions, and their means are over the cations. The mean bond length averages each kind of bond's median. The formation energy is from the elements' crystals and molecules, whose runs had their own cutoff and k-meshes, with no correction. The electrons' responses are plain r²SCAN's. The spectrum is of independent electrons on a finer mesh, with the empty bands raised by HSE06's shift. Tauc's line is fitted where α is 30,000 to 200,000 per cm, and no gap is given where it ends well below the cells' lowest transitions. The index is at 633 nm, from ε∞ in a finite field, with that spectrum's dispersion.", "check_against_measurements": {"summary": "Against measurements on dense films and bulk glasses of oxides and oxynitrides, this method's mean error, and its root-mean-square error in a change, were: density 1% low and 5% (45 cases); Young's modulus 18% low and 21% (29 cases); index 1% high and 3% (34 cases); dielectric constant κ 3% low and 37% (76 cases); Tauc gap 13% low and 23% (31 cases, and 1 with no value). Over amorphous materials of all sorts, they were 1% high and 2% for 50 bond lengths, and 1% high and 13% for 53 coordination numbers. No formation energy or thermal conductivity was compared.", "properties": {"density": {"bar": "met", "least_change_taken_as_resolved": "12%"}, "Young's modulus": {"bar": "missed, with an error in a change of 21% (23% among films), against a bar of 11% and 64% for predicting no change", "least_change_taken_as_resolved": "26%"}, "refractive index": {"bar": "missed, with an error in a change of 4.1% among films, against a bar of 3.5% and 19% for predicting no change", "least_change_taken_as_resolved": "7%"}, "dielectric constant κ": {"bar": "missed, with an error in a change of 37% (45% among films), against a bar of 15% and 90% for predicting no change", "least_change_taken_as_resolved": "57%"}, "Tauc gap": {"bar": "missed, with an error in a change of 23%, against a bar of 9% and 39% for predicting no change", "least_change_taken_as_resolved": "26%"}, "mean bond length": {"bar": "missed, with an error in a change of 2.7% among films, against a bar of 2% and 22% for predicting no change", "least_change_taken_as_resolved": "4%"}, "mean coordination number": {"bar": "missed, with an error in a change of 13% (15% among films), against a bar of 10% and 69% for predicting no change", "least_change_taken_as_resolved": "17%"}}}, "atoms_in_the_cell": {"Hf": 2, "O": 69, "Ta": 26}, "density_g_per_cm3": 7.448, "youngs_modulus_gpa": 82.106, "mean_coordination": 5.714, "mean_bond_length_angstrom": 1.97, "formation_energy_ev_per_atom": -3.059, "bulk_modulus_gpa": 71.261, "shear_modulus_gpa": 31.387, "failures": [], "structure_from_the_learned_potential": {"cubic_cell_side_angstrom": 11.149, "positions_angstrom": {"Hf": [[0.364, 2.419, 7.806], [5.23, 2.381, 3.168]], "O": [[4.801, 8.487, 0.252], [2.578, 0.676, 2.478], [4.616, 2.98, 6.743], [0.227, 9.163, 6.86], [0.23, 4.456, 1.023], [11.126, 0.775, 6.837], [0.263, 4.24, 6.909], [5.59, 4.035, 1.572], [5.358, 6.103, 4.684], [6.711, 9.672, 4.671], [6.797, 4.291, 10.19], [4.16, 4.114, 3.624], [10.476, 6.462, 7.114], [4.032, 9.5, 5.333], [6.204, 3.445, 4.754], [2.924, 6.707, 0.044], [6.287, 2.064, 8.49], [8.464, 7.546, 0.362], [9.734, 3.743, 3.213], [7.365, 3.757, 7.174], [8.558, 2.235, 5.412], [7.3, 2.534, 2.629], [10.475, 8.723, 4.197], [8.1, 8.102, 2.979], [9.48, 2.955, 7.77], [0.358, 5.588, 4.537], [11.128, 6.793, 9.989], [4.332, 3.51, 9.231], [1.121, 8.258, 0.732], [7.381, 5.349, 3.213], [6.469, 7.397, 9.42], [4.041, 6.883, 2.419], [2.77, 10.068, 0.439], [2.78, 2.648, 0.576], [1.445, 0.775, 10.897], [5.349, 5.457, 7.3], [8.498, 0.521, 8.518], [11.124, 2.048, 1.474], [1.53, 10.826, 4.56], [0.243, 10.575, 1.911], [8.178, 5.879, 8.195], [4.397, 0.157, 7.297], [7.193, 9.932, 10.786], [6.378, 6.669, 1.362], [8.549, 4.69, 0.979], [1.655, 7.014, 7.89], [9.173, 8.502, 8.533], [1.555, 4.52, 10.209], [8.026, 7.542, 5.996], [7.887, 1.787, 0.015], [10.452, 0.727, 4.149], [1.436, 6.108, 2.264], [1.234, 2.95, 3.545], [10.209, 6.53, 2.587], [9.11, 10.263, 5.697], [6.358, 9.094, 7.384], [4.271, 9.588, 2.453], [2.284, 2.014, 8.071], [8.855, 4.94, 5.384], [1.587, 7.474, 5.25], [5.022, 1.312, 1.457], [2.836, 4.99, 6.016], [6.729, 0.658, 6.249], [11.013, 2.415, 9.701], [4.601, 0.741, 4.223], [9.989, 10.751, 10.875], [2.072, 8.694, 3.03], [4.177, 0.826, 9.968], [0.631, 9.412, 9.481]], "Ta": [[11.008, 10.544, 5.609], [7.232, 3.486, 0.723], [8.088, 3.54, 4.178], [5.569, 10.274, 6.164], [5.328, 5.649, 2.841], [4.672, 4.581, 5.692], [0.952, 2.846, 11.146], [0.637, 1.0, 2.922], [8.366, 0.171, 10.34], [0.769, 10.126, 0.125], [7.799, 1.83, 7.21], [3.444, 0.858, 0.553], [8.45, 6.517, 1.949], [7.663, 7.708, 7.9], [8.362, 8.828, 4.695], [0.685, 7.5, 3.584], [5.933, 4.085, 8.529], [6.58, 8.075, 11.124], [0.035, 7.994, 8.415], [9.337, 4.802, 7.117], [0.3, 4.434, 3.004], [1.18, 6.058, 0.111], [3.377, 10.433, 3.806], [1.262, 5.961, 6.385], [4.095, 1.741, 8.277], [3.155, 8.248, 1.302]]}}, "structure_relaxed_by_dft": {"cubic_cell_side_angstrom": 11.119, "positions_angstrom": {"Hf": [[0.345, 2.42, 7.813], [5.231, 2.344, 3.197]], "O": [[4.788, 8.456, 0.233], [2.611, 0.684, 2.495], [4.578, 2.984, 6.723], [0.204, 9.141, 6.852], [0.262, 4.447, 1.026], [11.089, 0.789, 6.817], [0.242, 4.233, 6.899], [5.564, 3.983, 1.603], [5.371, 6.084, 4.657], [6.674, 9.668, 4.588], [6.765, 4.289, 10.207], [4.137, 4.081, 3.644], [10.425, 6.462, 7.084], [3.993, 9.433, 5.314], [6.201, 3.43, 4.747], [2.909, 6.686, 0.022], [6.257, 2.084, 8.463], [8.452, 7.491, 0.296], [9.74, 3.735, 3.214], [7.349, 3.762, 7.15], [8.584, 2.253, 5.417], [7.297, 2.494, 2.639], [10.434, 8.717, 4.172], [8.078, 8.05, 2.934], [9.443, 2.952, 7.802], [0.335, 5.577, 4.51], [11.052, 6.775, 9.973], [4.32, 3.533, 9.214], [1.097, 8.214, 0.776], [7.373, 5.301, 3.167], [6.409, 7.39, 9.357], [4.044, 6.849, 2.392], [2.762, 10.025, 0.44], [2.823, 2.647, 0.574], [1.471, 0.778, 10.89], [5.338, 5.472, 7.272], [8.467, 0.495, 8.479], [0.028, 2.082, 1.514], [1.508, 10.808, 4.547], [0.26, 10.555, 1.93], [8.119, 5.885, 8.158], [4.369, 0.199, 7.245], [7.174, 9.898, 10.758], [6.376, 6.63, 1.337], [8.575, 4.64, 0.961], [1.628, 7.008, 7.882], [9.114, 8.486, 8.488], [1.53, 4.507, 10.156], [7.97, 7.516, 5.931], [7.867, 1.777, 0.011], [10.383, 0.71, 4.129], [1.477, 6.077, 2.279], [1.263, 2.907, 3.642], [10.215, 6.528, 2.52], [9.05, 10.227, 5.715], [6.325, 9.134, 7.306], [4.293, 9.556, 2.43], [2.257, 2.02, 8.142], [8.823, 4.956, 5.355], [1.548, 7.473, 5.229], [5.049, 1.286, 1.482], [2.819, 5.015, 5.995], [6.716, 0.7, 6.19], [10.957, 2.362, 9.714], [4.634, 0.671, 4.271], [9.982, 10.722, 10.865], [2.103, 8.69, 3.032], [4.204, 0.812, 9.953], [0.629, 9.374, 9.477]], "Ta": [[10.944, 10.515, 5.599], [7.224, 3.446, 0.745], [8.085, 3.537, 4.167], [5.521, 10.311, 6.07], [5.336, 5.61, 2.827], [4.645, 4.576, 5.676], [0.984, 2.838, 11.107], [0.656, 1.005, 2.963], [8.356, 0.161, 10.307], [0.769, 10.103, 0.143], [7.784, 1.829, 7.198], [3.465, 0.846, 0.569], [8.448, 6.478, 1.888], [7.589, 7.714, 7.83], [8.319, 8.816, 4.646], [0.674, 7.481, 3.548], [5.928, 4.116, 8.524], [6.564, 8.052, 11.066], [11.113, 7.98, 8.399], [9.287, 4.79, 7.1], [0.351, 4.383, 3.005], [1.154, 6.055, 0.118], [3.347, 10.359, 3.784], [1.229, 5.962, 6.373], [4.087, 1.754, 8.28], [3.162, 8.208, 1.295]]}}, "run_times": ["melt and quench on the learned potential PET-MAD-S 1.6 (with VASP's single points, to correct its pressure), 6 runs (97 atoms): 2,884 to 7,104 s each on 4 vCPUs (AMD EPYC, Intel Xeon).", "r²SCAN+rVV10 relaxation in VASP, 6 runs (97 atoms): 416 to 1,579 s each on 16 vCPUs (AMD EPYC, Intel Xeon).", "r²SCAN response to a field in VASP, 4 runs (97 atoms): 1,518 to 3,683 s each on 16 vCPUs (AMD EPYC).", "r²SCAN+rVV10 force constants in VASP, 4 runs (97 atoms): 563 to 816 s each on 16 vCPUs (AMD EPYC).", "r²SCAN+rVV10 elastic constants in VASP, with no result: 801 s on 16 vCPUs (Intel Xeon).", "HSE06 levels in VASP, 4 runs (97 atoms): 226 to 319 s each on 16 vCPUs (AMD EPYC, Intel Xeon).", "r²SCAN optical spectrum in VASP, 4 runs (97 atoms): 452 to 949 s each on 16 vCPUs (AMD EPYC, Intel Xeon).", "r²SCAN+rVV10 elastic constants in VASP, 5 runs (97 atoms): 601 to 1,226 s each on 16 vCPUs (AMD EPYC)."]}